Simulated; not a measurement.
{"material": "amorphous Zn₇₄Sn₁₄W₇In₅ oxide", "family": "amorphous oxide semiconductors", "design": {"base": "Zn", "second": "In", "second_percent": 5, "third": "Sn", "third_percent": 14, "fourth": "W", "fourth_percent": 7}, "nominal_atomic_percent": {"In": 2.17, "O": 56.62, "Sn": 6.07, "W": 3.04, "Zn": 32.1}, "method": "One cell of this glass, which learned potentials quenched from the melt and DFT then relaxed. One cell's values scatter about the glass's. Springs kept the hot anions from pairing. So fast a quench leaves more disorder than a real glass has, and the composition may really crystallise or unmix. VASP then calculated the cells in r²SCAN+rVV10 at one k-point, without spin. A cell counts as relaxed if no force is over 0.15 eV/Å. A learned potential proposes how the ions follow a strain or a field, and directions in which it slides are pinned. That can leave one cell's modulus a fifth too high. The moduli are Voigt's averages, an upper bound. Neighbours are counted within 1.32 times the cation's usual distance to its three nearest anions, and their means are over the cations. The mean bond length averages each kind of bond's median. The formation energy is from the elements' crystals and molecules, whose runs had their own cutoff and k-meshes, with no correction. The electrons' responses are plain r²SCAN's. The spectrum is of independent electrons on a finer mesh, with the empty bands raised by HSE06's shift. Tauc's line is fitted where α is 30,000 to 200,000 per cm, and no gap is given where it ends well below the cells' lowest transitions. The index is at 633 nm, from ε∞ in a finite field, with that spectrum's dispersion.", "check_against_measurements": {"summary": "Against measurements on dense films and bulk glasses of oxides and oxynitrides, this method's mean error, and its root-mean-square error in a change, were: density 1% low and 5% (45 cases); Young's modulus 18% low and 21% (29 cases); index 1% high and 3% (34 cases); dielectric constant κ 3% low and 37% (76 cases); Tauc gap 13% low and 23% (31 cases, and 1 with no value). Over amorphous materials of all sorts, they were 1% high and 2% for 50 bond lengths, and 1% high and 13% for 53 coordination numbers. No formation energy or thermal conductivity was compared.", "properties": {"density": {"bar": "met", "least_change_taken_as_resolved": "12%"}, "Young's modulus": {"bar": "missed, with an error in a change of 21% (23% among films), against a bar of 11% and 64% for predicting no change", "least_change_taken_as_resolved": "26%"}, "refractive index": {"bar": "missed, with an error in a change of 4.1% among films, against a bar of 3.5% and 19% for predicting no change", "least_change_taken_as_resolved": "7%"}, "dielectric constant κ": {"bar": "missed, with an error in a change of 37% (45% among films), against a bar of 15% and 90% for predicting no change", "least_change_taken_as_resolved": "57%"}, "mean bond length": {"bar": "missed, with an error in a change of 2.7% among films, against a bar of 2% and 22% for predicting no change", "least_change_taken_as_resolved": "4%"}, "mean coordination number": {"bar": "missed, with an error in a change of 13% (15% among films), against a bar of 10% and 69% for predicting no change", "least_change_taken_as_resolved": "17%"}}}, "atoms_in_the_cell": {"In": 2, "O": 56, "Sn": 6, "W": 3, "Zn": 32}, "density_g_per_cm3": 6.037, "youngs_modulus_gpa": 95.629, "mean_coordination": 4.581, "mean_bond_length_angstrom": 1.998, "formation_energy_ev_per_atom": -1.691, "bulk_modulus_gpa": 89.97, "shear_modulus_gpa": 36.145, "failures": [], "structure_from_the_learned_potential": {"cubic_cell_side_angstrom": 10.743, "positions_angstrom": {"In": [[8.068, 6.569, 4.779], [6.457, 5.886, 8.505]], "O": [[7.069, 4.871, 4.428], [9.914, 5.882, 5.535], [1.436, 10.676, 8.986], [8.028, 5.198, 9.747], [3.905, 1.373, 7.889], [4.457, 0.933, 3.042], [9.03, 4.813, 1.811], [5.724, 10.027, 1.521], [10.663, 7.933, 3.658], [9.582, 2.334, 10.165], [10.551, 5.218, 8.16], [7.774, 1.444, 1.088], [3.345, 5.984, 10.725], [0.273, 3.171, 4.925], [8.914, 9.731, 2.643], [6.167, 9.644, 6.867], [1.272, 7.788, 0.877], [7.35, 9.949, 9.937], [4.136, 3.882, 4.703], [1.485, 7.839, 8.932], [8.569, 3.133, 6.537], [2.692, 10.353, 1.37], [4.265, 5.399, 2.379], [3.769, 9.138, 9.854], [5.626, 9.377, 4.016], [6.258, 7.094, 10.457], [9.345, 0.427, 8.324], [5.754, 4.253, 6.913], [10.475, 9.984, 0.32], [4.11, 8.082, 2.054], [0.453, 9.304, 6.142], [0.652, 4.78, 10.526], [2.089, 2.601, 2.776], [3.204, 9.24, 6.756], [0.564, 0.128, 3.867], [2.33, 1.445, 5.246], [9.348, 8.342, 8.276], [1.464, 5.552, 2.853], [4.964, 6.776, 5.095], [4.563, 6.673, 7.805], [8.192, 8.576, 5.2], [6.84, 2.576, 3.418], [8.722, 0.4, 5.138], [7.602, 6.662, 6.99], [5.279, 4.438, 9.565], [6.343, 4.545, 1.258], [2.974, 9.479, 3.999], [5.875, 1.5, 5.696], [2.184, 6.263, 5.881], [10.13, 2.111, 2.532], [9.363, 7.3, 0.403], [3.111, 4.091, 7.628], [0.7, 2.714, 7.767], [3.784, 3.204, 0.706], [6.56, 1.876, 8.677], [7.187, 7.08, 2.628]], "Sn": [[9.842, 9.534, 4.543], [6.89, 3.245, 5.539], [4.029, 5.384, 6.266], [7.738, 6.09, 0.813], [1.724, 9.43, 10.57], [7.966, 1.134, 9.802]], "W": [[4.592, 4.697, 0.474], [3.963, 9.898, 2.606], [0.768, 1.954, 3.751]], "Zn": [[10.288, 4.115, 6.508], [7.105, 9.066, 2.659], [5.263, 7.023, 3.238], [5.7, 8.974, 10.596], [5.712, 0.606, 7.524], [5.74, 4.268, 3.179], [0.759, 6.415, 4.523], [3.358, 10.338, 8.332], [1.854, 7.81, 6.945], [0.361, 6.665, 10.084], [2.069, 10.269, 5.504], [10.295, 8.321, 1.826], [6.861, 10.468, 5.091], [9.622, 4.188, 9.651], [6.228, 1.125, 2.205], [8.928, 8.892, 10.11], [4.877, 3.043, 8.292], [8.299, 3.101, 2.174], [1.518, 4.375, 8.718], [2.389, 2.301, 6.991], [0.217, 1.475, 9.136], [9.068, 1.342, 6.721], [3.481, 7.273, 9.236], [9.543, 6.614, 7.4], [4.172, 1.868, 4.719], [9.546, 0.483, 1.549], [10.686, 9.693, 7.964], [0.171, 4.838, 1.637], [7.718, 8.64, 7.237], [4.819, 8.524, 5.89], [2.646, 6.789, 1.777], [2.843, 4.326, 3.351]]}}, "structure_relaxed_by_dft": {"cubic_cell_side_angstrom": 10.722, "positions_angstrom": {"In": [[8.007, 6.581, 4.795], [6.452, 5.872, 8.496]], "O": [[7.089, 4.846, 4.409], [9.879, 5.897, 5.528], [1.439, 10.657, 8.972], [8.024, 5.171, 9.726], [3.89, 1.373, 7.856], [4.411, 0.928, 3.047], [9.019, 4.794, 1.802], [5.702, 10.01, 1.512], [10.649, 7.938, 3.654], [9.581, 2.316, 10.17], [10.565, 5.256, 8.167], [7.738, 1.445, 1.068], [3.333, 5.926, 10.696], [0.269, 3.183, 4.921], [8.89, 9.72, 2.638], [6.139, 9.625, 6.864], [1.258, 7.756, 0.858], [7.322, 9.936, 9.887], [4.127, 3.874, 4.71], [1.478, 7.813, 8.907], [8.562, 3.169, 6.578], [2.666, 10.332, 1.369], [4.255, 5.352, 2.366], [3.75, 9.116, 9.833], [5.614, 9.376, 4.006], [6.273, 7.09, 10.422], [9.326, 0.441, 8.305], [5.753, 4.25, 6.894], [10.447, 9.956, 0.315], [4.116, 8.059, 2.014], [0.443, 9.289, 6.141], [0.674, 4.732, 10.512], [2.068, 2.63, 2.749], [3.199, 9.22, 6.728], [0.58, 0.123, 3.856], [2.305, 1.452, 5.221], [9.33, 8.334, 8.283], [1.458, 5.557, 2.853], [4.987, 6.753, 5.075], [4.557, 6.654, 7.792], [8.171, 8.592, 5.207], [6.82, 2.553, 3.418], [8.74, 0.444, 5.138], [7.576, 6.675, 6.986], [5.28, 4.419, 9.546], [6.335, 4.526, 1.251], [2.964, 9.402, 3.99], [5.882, 1.493, 5.701], [2.189, 6.245, 5.86], [10.085, 2.101, 2.544], [9.344, 7.273, 0.408], [3.097, 4.084, 7.612], [0.658, 2.706, 7.736], [3.81, 3.108, 0.691], [6.531, 1.884, 8.681], [7.173, 7.063, 2.619]], "Sn": [[9.824, 9.536, 4.534], [6.903, 3.231, 5.54], [4.034, 5.377, 6.253], [7.726, 6.067, 0.814], [1.717, 9.4, 10.546], [7.958, 1.135, 9.771]], "W": [[4.576, 4.634, 0.477], [3.947, 9.872, 2.598], [0.764, 1.96, 3.744]], "Zn": [[10.28, 4.153, 6.5], [7.083, 9.049, 2.635], [5.241, 6.993, 3.206], [5.672, 8.963, 10.558], [5.714, 0.605, 7.521], [5.736, 4.246, 3.183], [0.75, 6.415, 4.514], [3.354, 10.318, 8.306], [1.831, 7.8, 6.921], [0.334, 6.628, 10.041], [2.062, 10.247, 5.475], [10.28, 8.298, 1.824], [6.876, 10.454, 5.092], [9.614, 4.166, 9.63], [6.176, 1.139, 2.172], [8.884, 8.865, 10.117], [4.866, 3.034, 8.265], [8.281, 3.087, 2.169], [1.532, 4.369, 8.719], [2.368, 2.312, 6.965], [0.241, 1.47, 9.151], [9.175, 1.399, 6.7], [3.464, 7.24, 9.216], [9.522, 6.624, 7.39], [4.174, 1.854, 4.741], [9.516, 0.488, 1.541], [10.657, 9.69, 7.961], [0.183, 4.811, 1.64], [7.7, 8.656, 7.261], [4.809, 8.521, 5.842], [2.638, 6.769, 1.755], [2.821, 4.336, 3.388]]}}, "run_times": ["melt and quench on the learned potential PET-MAD-S 1.6 (with VASP's single points, to correct its pressure), 6 runs (97 to 99 atoms): 2,778 to 5,418 s each on 16 vCPUs (AMD EPYC, Intel Xeon).", "r²SCAN+rVV10 relaxation in VASP, 6 runs (97 to 99 atoms): 776 to 10,729 s each on 16 vCPUs (AMD EPYC, Intel Xeon).", "r²SCAN response to a field in VASP, 3 runs (97 to 99 atoms): 2,009 to 4,604 s each on 16 vCPUs (AMD EPYC, Intel Xeon).", "r²SCAN+rVV10 force constants in VASP, 3 runs (97 to 99 atoms): 1,694 to 2,085 s each on 16 vCPUs (AMD EPYC).", "r²SCAN+rVV10 elastic constants in VASP, 5 runs (97 to 99 atoms): 2,530 to 4,589 s each on 16 vCPUs (AMD EPYC, Intel Xeon).", "HSE06 levels in VASP, 3 runs (97 to 99 atoms): 348 to 550 s each on 16 vCPUs (AMD EPYC, Intel Xeon).", "r²SCAN optical spectrum in VASP, 3 runs (97 to 99 atoms): 1,316 to 3,078 s each on 16 vCPUs (AMD EPYC, Intel Xeon)."]}